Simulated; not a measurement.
{"formula": "MgCoAl4", "space_group": "Pmma", "property": "Bader charges", "method": {"name": "r²SCAN, with Bader's analysis of the density", "program": "our DFT code", "known_error": "In our tests on over 100 crystals, our DFT code's and VASP's mean charges of an element differed by 0.01 e in the median, and by about 0.3 e at most, in perchlorates, where our DFT code's match a calculation with all the electrons."}, "notes": ["Sites are numbered by element in the order of the structure's list, and are given only where an element's atoms differ by 0.05 e or more.", "A Bader charge is not an oxidation state: in a salt it's usually smaller, and in an alloy it also counts how the atoms share the space.", "Our own script averages the atoms' charges, and gives any maximum of the density on a bond between two like atoms of a non-metal or metalloid to those atoms.", "Electrons between the atoms, as in an electride, count as an atom's unless the density has a maximum there.", "The remaining notes are on the crystal's structure and ground state.", "r²SCAN puts the magnetic metals Cr, Fe and Co too low in energy beside many of their compounds, so one that has been made can seem unstable, most of all where that element is among its competing phases."], "structure": {"cell": {"a": 7.798, "b": 3.808, "c": 6.478}, "sites": [["Mg", "2e", 0.25, 0, 0.4059], ["Co", "2e", 0.25, 0, 0.807], ["Al", "2a", 0, 0, 0], ["Al", "2f", 0.25, 0.5, 0.0545], ["Al", "4j", 0.0685, 0.5, 0.6935]], "relaxed_in": "r²SCAN", "starting_structure": "a calculated one from the Alexandria database"}, "values": {"mean_charges_e": {"Mg": 1.56, "Co": -4.82, "Al": 0.82}, "charges_of_unlike_sites_e": {"Al1": 1.44, "Al2": 0.51, "Al3": 0.66}, "mean_basin_volumes_Å3": {"Mg": 6.8, "Co": 33.5, "Al": 14.0}}, "ground_state": {"method": "r²SCAN", "program": "our DFT code", "energy_above_hull_meV_per_atom": 23, "magnetic_order": "none"}, "run_times": {"this_property": ["Our DFT code, r²SCAN single point with Bader charges (12 atoms, 480 k-points): 23 s on 16 vCPUs (AMD EPYC)."]}}